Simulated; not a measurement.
{"film": "amorphous Ga–Zn oxide (Ga:Zn = 1:5)", "defect": "an oxygen vacancy", "method": "Plane-wave PAW DFT in VASP 6.6.1, with the potentials In_d, Ga_d_GW, Zn, O and H, at 450 eV, in a periodic amorphous cell of about 72 metal atoms, made self-consistent at the one k-point (¼, ¼, ¼). Each run begins with a rough one in PBEsol, which in a charged cell gives a BRMIX warning, as it starts from neutral atoms. Every run is a single point at a structure that r²SCAN relaxed in our DFT code, in a cell that a learned potential had quenched. A defect's structure is a minimum from a search about one site. It needn't be the lowest there, nor its charge the stable one. The cell has one defect for about 100 O, and a uniform background cancels any charge. Its O are matched to the perfect film's by the least movement, which also names any vacant site, and a distance from the defect is from the nearest of that site and its H. r²SCAN and LAK are meta-GGAs, and HSE06 is a screened hybrid. A quadrupole coupling, as NMR sees it, is C_Q = eQV_zz/h, where V_zz is the largest principal value in size of the electric field gradient at the nucleus, with the atoms at rest and no spin. η is that tensor's asymmetry, from 0 to 1, and near 1 the sign of C_Q means little. Q is 2.85783 for ²H, −25.58 for ¹⁷O, 772 for ¹¹⁵In, 107 for ⁷¹Ga and 122 for ⁶⁷Zn, in mb (Pyykkö, Mol. Phys. 116, 1328, 2018), the last good to 8%. The cores are frozen, so their polarisation is left out. The atoms described are any H, any hydroxyl's O, the nearest metal to any H on metal and, where electrons are trapped, the nearby metal or pair of metals whose spheres gain most s electrons in r²SCAN. Beside an H, those must also match the metals that hold the electrons in our DFT code. If that leaves no O or no metal, the most changed one is added, which is that within 4 Å whose 1s level the defect moves most, up or down. In, Ga and Zn count as bonded to O within 2.65, 2.35 and 2.5 Å, and to H within 2.45, 2.2 and 2.25, and H to O within 1.3.", "film's_making": "The film is modelled by 7 cubic, periodic and stoichiometric cells of 150 atoms, with no surface and no hydrogen of their own. A learned potential cooled each from a melt, at 30 K/ps from 1,900 to 700 K, at no pressure. Most compositions were cooled more slowly, but those like this one then tend to crystallise. 1 more of this film's cells was dropped for beginning to crystallise. r²SCAN relaxed the cells to zero pressure, though a cube keeps a shear stress of about 1 GPa, and aged them: it put a vacancy (neutral, and +2) or a proton at each O, or a hydride beside each metal atom, relaxed, undid that and relaxed again, and kept any form that was over 0.04 eV lower with no O–O or metal–metal bond. A wider search can still find lower ones. A sputtered or ALD film isn't made so, and its structure may differ.", "known_errors": "Against PySCF's r²SCAN with all electrons in 11 small molecules, the gradients at In, Ga and Zn were on average 10 to 12% too small with the usual potentials, and 2 to 4% with semicore ones, which free the next s and p shells. With either they were about 4% too small at O, and 3% too large at H. In four cells of amorphous InGaZnO₄, semicore potentials raised In's by 10%, Ga's by 9% and Zn's by 4%. No value here is corrected for that. In five defects' cells with the usual potentials, a cutoff of 600 eV or four k-points moved an element's in r²SCAN by under 1% on average. No larger cell was tried, and no second code has repeated a film.", "lab_check": "Against seven measured couplings of Zn, Ga and O in crystalline oxides and hydroxides, r²SCAN's median miss was 20%, which misses our bar of 15%, LAK's 20% and HSE06's 18%. r²SCAN's were 20 to 26% too small at three Ga, 43% at the one Zn, and up to 17% too large at three O. With semicore potentials, which we tried afterwards, its median miss was 18%. We found none at In or H, or in a film.", "series": "Quadrupole couplings: oxygen vacancies in amorphous Ga–Zn oxide (Ga:Zn = 1:5)", "cell": {"name": "cell 4, site 141", "atoms_with_no_defect": "Ga12 Zn60 O78", "side_Å": 12.46, "film's_density_g/cm³": 5.27}, "charge": "0", "metals_about_the_vacant_site_in_the_perfect_film": "GaZn2", "atoms_within_4_Å_of_the_defect_or_described_below,_by_their_numbers_in_this_cell,_xyz_in_Å": "the vacant site: 0.00 0.00 0.00; Zn 67: -0.91 -1.26 0.20; Ga 3: -1.10 1.01 -0.70; Zn 60: 1.02 0.16 1.28; O 139: 2.16 1.24 0.06; O 86: -0.93 -2.22 -1.47; O 146: 0.39 -1.40 2.47; O 122: -1.84 2.14 0.59; O 90: -2.65 -1.01 0.90; O 89: -0.29 2.26 -1.95; O 140: -2.22 0.33 -2.01; Zn 68: 1.23 2.85 -0.57; Zn 47: 0.49 -1.87 -2.84; O 147: 1.03 -0.10 -3.39; Zn 12: -3.08 0.81 1.62; O 145: 2.23 0.83 2.82; Zn 56: -0.81 -0.44 3.68; Ga 11: -0.09 1.31 -3.56; Zn 51: -2.21 -1.43 -2.88", "nuclei": [{"nucleus": "¹⁷O of atom 139", "is": "the most changed O within 4 Å", "neighbours_(and_how_many_O_each_metal_has)": "Zn at 1.96 Å (4 O), Zn at 1.99 Å (3 O), Zn at 2.06 Å (4 O), Zn at 2.10 Å (5 O)", "from_the_defect_Å": 2.49, "in_the_perfect_film": "Zn at 1.93 Å (4 O), Zn at 2.01 Å (5 O), Zn at 2.04 Å (4 O), Zn at 2.08 Å (4 O)", "moved_from_there_Å": 0.34, "in_the_perfect_film_in_r²SCAN": {"C_Q_MHz": 3.88, "η": 0.83}, "C_Q_MHz": {"r²SCAN": 3.72, "LAK": 3.38, "HSE06": 3.88}, "η": {"r²SCAN": 0.6, "LAK": 0.64, "HSE06": 0.6}}, {"nucleus": "⁶⁷Zn of atom 67", "is": "a metal with a share of the trapped electrons", "neighbours": "O at 1.89 and 1.93 Å; nearest metal Ga at 2.45 Å", "from_the_defect_Å": 1.57, "in_the_perfect_film": "O at 1.90, 1.92, 1.98 and 2.34 Å; nearest metal Ga at 2.99 Å", "moved_from_there_Å": 0.45, "s_electrons_gained_in_r²SCAN": 0.1, "in_the_perfect_film_in_r²SCAN": {"C_Q_MHz": 22.7, "η": 0.48}, "C_Q_MHz": {"r²SCAN": 35.3, "LAK": 36.0, "HSE06": 36.4}, "η": {"r²SCAN": 0.33, "LAK": 0.29, "HSE06": 0.29}}, {"nucleus": "⁷¹Ga of atom 3", "is": "a metal with a share of the trapped electrons", "neighbours": "O at 1.85, 1.86 and 1.95 Å; nearest metal Zn at 2.45 Å", "from_the_defect_Å": 1.65, "in_the_perfect_film": "O at 1.81, 1.81, 1.85 and 1.94 Å; nearest metal Zn at 2.99 Å", "moved_from_there_Å": 0.15, "s_electrons_gained_in_r²SCAN": 0.08, "in_the_perfect_film_in_r²SCAN": {"C_Q_MHz": 20.9, "η": 0.84}, "C_Q_MHz": {"r²SCAN": 17.8, "LAK": 18.5, "HSE06": 18.6}, "η": {"r²SCAN": 0.64, "LAK": 0.55, "HSE06": 0.63}}], "other_atoms_within_4_Å": {"columns": "the atom (and its neighbours), its distance from the defect in Å, C_Q in MHz in the perfect film in r²SCAN, the same here in r²SCAN, LAK and HSE06, and η here in r²SCAN", "rows": ["Zn 60 (3 O, was 4 O) 1.65 49.0 39.1 40.1 40.0 0.30", "O 86 (Zn4) 2.82 -2.80 2.18 2.06 2.23 0.85", "O 146 (GaZn2, was GaZn3) 2.87 3.28 4.59 4.33 4.74 0.94", "O 122 (Ga2Zn2) 2.88 -4.05 3.85 3.66 4.03 0.91", "O 90 (GaZn2) 2.98 5.17 4.86 4.53 5.07 0.82", "O 89 (Ga2Zn2) 3.00 -2.50 3.12 3.00 3.19 0.98", "O 140 (GaZn2) 3.01 4.60 4.53 4.26 4.64 0.92", "Zn 68 (4 O) 3.15 24.5 -22.0 -22.2 -23.1 0.91", "Zn 47 (4 O) 3.43 23.8 21.8 22.2 22.1 0.49", "O 147 (GaZn2) 3.54 4.04 4.23 3.97 4.37 0.23", "Zn 12 (5 O, was 4 O) 3.57 -22.2 -21.8 -22.2 -22.6 0.57", "O 145 (Zn4) 3.69 2.40 2.25 2.08 2.39 0.73", "Zn 56 (4 O) 3.79 -13.4 -15.7 -15.8 -16.6 0.17", "Ga 11 (4 O) 3.80 9.6 10.1 10.2 10.3 0.39", "Zn 51 (4 O) 3.90 25.5 27.0 27.5 27.5 0.48"]}, "run_times": ["r²SCAN ground state, with core levels and field gradients, in VASP, 2 runs (149 to 150 atoms): 480 to 489 s each on 16 vCPUs (AMD EPYC).", "LAK ground state, with core levels and field gradients, in VASP (149 atoms): 476 s on 16 vCPUs (AMD EPYC).", "HSE06 ground state, with core levels and field gradients, in VASP (149 atoms): 1,623 s on 16 vCPUs (Intel Xeon)."]}